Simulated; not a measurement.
{"formula": "C16H14CuIN2S3", "space_group": "P-1", "property": "relaxed structure and formation energy", "method": {"name": "r²SCAN+rVV10", "program": "dft", "known_error": "On molecular and organic crystals with hydrogen in our tests, none with a Hubbard U, it put 14 formation energies 0.1 eV per atom below their measured enthalpies, and made volumes 5% too small, on average. Its competing phases and elements may have used any of our builds. Put on one zero, their energies agreed within 0.13 meV per atom in nine of ten, but about one magnetic run in fifty ended in another state."}, "notes": ["The values with spin–orbit coupling rest on a further run, with no atom moved. All the others leave it out.", "The hull is built from a list of measured and predicted phases of these elements, in the same method. Most of those were relaxed by a learned potential and then loosely by DFT, which in a few left the potential's cell as it was.", "In our tests the cohesive energies of 22 transition metals missed by 0.4 eV per atom on average, and a compound carries its elements' errors in proportion.", "The formation energy leaves out zero-point energy, which matters with so much hydrogen.", "An organic compound can lie far above the hull and still keep, since its bonds change only over high barriers.", "The groups are judged by their atoms' distances, and leave out bonds to metals.", "A label such as N1 counts that element's sites, in the structure's order.", "Our list of phases has no other structure of this formula, so none was compared.", "r²SCAN binds monovalent Cu in halides too weakly against divalent Cu and the metal, by 0.3 to 0.5 eV for each Cu atom in our tests against measurement. So it makes the real CuCl, CuBr and CuI unstable, and halides with less Cu too stable.", "r²SCAN+rVV10 puts Cu's and Ag's filled d levels too high, so such a compound's gap is typically 0.6 to 1.1 eV too narrow, and can close."], "values": {"formation_energy_eV_per_atom": 0.012, "energy_above_hull_meV_per_atom": 220, "cohesive_energy_eV_per_atom": 4.87, "band_gap_eV": 1.88, "gap_is_direct": false, "least_direct_gap_eV": 1.94, "density_g_per_cm3": 2.0, "volume_Å3_per_atom": 11.67, "magnetic_order": "none", "formation_energy_with_spin_orbit_eV_per_atom": 0.012, "band_gap_with_spin_orbit_eV": 1.86, "least_direct_gap_with_spin_orbit_eV": 1.91, "covalent_groups_of_non_metals_per_formula_unit": {"C16H14N2S3": 1}, "dimensions_of_bonding": 1, "is_polar": false, "nearest_neighbours_Å": {"H–C": 1.08, "N–C": 1.34, "C–C": 1.37, "C–S": 1.71, "N–Cu": 1.98, "Cu–I": 2.61}, "neighbours": {"N1 and N2": "2 C at 1.34 to 1.35 Å (117° apart) and 1 Cu at 1.98 to 2.00 Å", "H1, H2, H3, H4, H5, H6, H7, H8, H9, H10, H11, H12, H13 and H14": "1 C at 1.08 to 1.10 Å", "Cu": "2 N at 1.98 and 2.00 Å (126° apart), 2 I at 2.61 and 2.83 Å and 1 Cu at 2.75 Å [CuN₂I₂, with angles of 94 to 126°]", "C1, C9, C10 and C11": "1 H at 1.08 to 1.09 Å, 1 N at 1.34 to 1.35 Å and 1 C at 1.38 to 1.39 Å (N–C–C 124°)", "C2 and C7": "2 H at 1.09 to 1.10 Å (106 to 107° apart), 1 C at 1.49 to 1.50 Å and 1 S at 1.81 to 1.83 Å (C–C–S 113 to 115°)", "C3 and C6": "3 C at 1.37 to 1.50 Å", "C4 and C8": "1 H at 1.08 Å, 1 C at 1.37 Å and 1 S at 1.71 Å (C–C–S 112°)", "C5, C14, C15 and C16": "1 H at 1.08 to 1.09 Å and 2 C at 1.38 to 1.40 Å (C–C–C 119 to 120°)", "C12 and C13": "2 C at 1.40 Å (117 to 118° apart) and 1 S at 1.74 Å", "S1, S2 and S3": "2 C at 1.71 to 1.83 Å (92 to 105° apart)", "I": "2 Cu at 2.61 and 2.83 Å (61° apart)"}, "shortest_distances_of_other_pairs_Å": {"Cu–C": 2.87}, "lowest_mixture_of_other_formulas": [{"formula": "C", "share_of_atoms": 0.392}, {"formula": "CH4", "space_group": "I-43m", "share_of_atoms": 0.203, "formation_energy_eV_per_atom": -0.258, "structure_is_from": "the Materials Project"}, {"formula": "NH4I", "space_group": "P4/nmm", "share_of_atoms": 0.162, "formation_energy_eV_per_atom": -0.499, "structure_is_from": "the Materials Project"}, {"formula": "(NH4)2S5", "space_group": "P2_1/c", "share_of_atoms": 0.152, "formation_energy_eV_per_atom": -0.3, "structure_is_from": "the Materials Project"}, {"formula": "CuS", "space_group": "R-3m", "share_of_atoms": 0.054, "formation_energy_eV_per_atom": -0.291, "structure_is_from": "our own calculations"}, {"formula": "(NH4)2S", "space_group": "Fm-3m", "share_of_atoms": 0.037, "formation_energy_eV_per_atom": -0.377, "structure_is_from": "OQMD"}], "energy_above_that_mixture_meV_per_atom": 220}, "structure": {"cell": {"a": 8.14, "b": 10.329, "c": 11.171, "alpha": 74.34, "beta": 73.54, "gamma": 80.7}, "sites": [["N", "2i", 0.1749, 0.2622, 0.142], ["N", "2i", 0.2238, 0.5531, 0.7588], ["H", "2i", -0.0113, 0.1347, 0.1721], ["H", "2i", 0.0637, 0.3458, 0.6554], ["H", "2i", 0.1681, 0.1654, 0.8462], ["H", "2i", 0.1716, 0.6912, 0.5993], ["H", "2i", 0.178, 0.9241, 0.2019], ["H", "2i", 0.2038, 0.1995, 0.389], ["H", "2i", 0.2233, 0.9912, 0.8933], ["H", "2i", 0.2817, 0.344, 0.6453], ["H", "2i", 0.3033, 0.847, 0.7118], ["H", "2i", 0.3045, 0.4079, 0.9031], ["H", "2i", 0.3835, 0.3682, 0.1121], ["H", "2i", 0.3866, 0.5945, 0.2076], ["H", "2i", 0.4069, 0.8285, 0.8727], ["H", "2i", 0.4726, 0.7042, 0.4749], ["Cu", "2i", 0.005, 0.421, 0.1198], ["C", "2i", 0.123, 0.138, 0.1658], ["C", "2i", 0.1928, 0.3227, 0.5972], ["C", "2i", 0.222, 0.1787, 0.5861], ["C", "2i", 0.2227, 0.1373, 0.4794], ["C", "2i", 0.23, 0.0203, 0.1815], ["C", "2i", 0.2522, 0.0676, 0.6889], ["C", "2i", 0.2575, 0.0816, 0.8172], ["C", "2i", 0.2772, 0.9466, 0.6545], ["C", "2i", 0.2736, 0.6304, 0.6397], ["C", "2i", 0.3424, 0.268, 0.1318], ["C", "2i", 0.348, 0.4727, 0.8084], ["C", "2i", 0.405, 0.0272, 0.1689], ["C", "2i", 0.4277, 0.4421, 0.3755], ["C", "2i", 0.4439, 0.6371, 0.5697], ["C", "2i", 0.46, 0.1555, 0.1432], ["C", "2i", 0.4799, 0.5285, 0.2539], ["S", "2i", 0.2073, 0.4465, 0.4464], ["S", "2i", 0.2621, 0.9664, 0.5014], ["S", "2i", 0.4653, 0.1249, 0.8197], ["I", "2i", 0.1339, 0.6532, 0.0545]], "relaxed_in": "r²SCAN+rVV10", "before_relaxation": {"source": "a measured one from the Crystallography Open Database", "space_group": "P-1", "cell": {"a": 8.34, "b": 10.537, "c": 11.541, "alpha": 71.78, "beta": 72.75, "gamma": 78.76}, "sites": [["N", "2i", 0.177, 0.2604, 0.1511], ["N", "2i", 0.2312, 0.5603, 0.7541], ["H", "2i", 0.0224, 0.1282, 0.1869], ["H", "2i", 0.0839, 0.3386, 0.6554], ["H", "2i", 0.1624, 0.1446, 0.844], ["H", "2i", 0.1981, 0.6883, 0.597], ["H", "2i", 0.206, 0.9386, 0.2092], ["H", "2i", 0.2093, 0.205, 0.4143], ["H", "2i", 0.23, 0.9917, 0.8807], ["H", "2i", 0.2774, 0.3356, 0.64], ["H", "2i", 0.2912, 0.8664, 0.7165], ["H", "2i", 0.3225, 0.4255, 0.8846], ["H", "2i", 0.3758, 0.3505, 0.1171], ["H", "2i", 0.3985, 0.5795, 0.2168], ["H", "2i", 0.4271, 0.8315, 0.8735], ["H", "2i", 0.4724, 0.6922, 0.4843], ["Cu", "2i", 0.0025, 0.421, 0.1302], ["C", "2i", 0.1351, 0.1367, 0.1765], ["C", "2i", 0.1952, 0.3241, 0.6008], ["C", "2i", 0.224, 0.1819, 0.5913], ["C", "2i", 0.2266, 0.1444, 0.489], ["C", "2i", 0.245, 0.0218, 0.1884], ["C", "2i", 0.2499, 0.0681, 0.6935], ["C", "2i", 0.2525, 0.0773, 0.8191], ["C", "2i", 0.273, 0.9507, 0.6617], ["C", "2i", 0.2809, 0.6348, 0.6355], ["C", "2i", 0.3406, 0.2665, 0.1344], ["C", "2i", 0.3537, 0.4815, 0.8034], ["C", "2i", 0.4123, 0.03, 0.1695], ["C", "2i", 0.4277, 0.4412, 0.3789], ["C", "2i", 0.4456, 0.6378, 0.5667], ["C", "2i", 0.46, 0.1574, 0.141], ["C", "2i", 0.478, 0.5228, 0.2569], ["S", "2i", 0.2106, 0.451, 0.4508], ["S", "2i", 0.2648, 0.9749, 0.5105], ["S", "2i", 0.4513, 0.1206, 0.8216], ["I", "2i", 0.1258, 0.6513, 0.0539]]}}, "measured": ["Measured at 295 K: a = 8.340 Å, b = 10.537 Å, c = 11.541 Å, α = 71.78°, β = 72.75° and γ = 78.76° (Peng et al., CrystEngComm, 2008; COD 7201846). The relaxed volume is 5.5% smaller. In the measured cell, the relaxed fractional coordinates put every atom but H within 0.18 Å of its measured place, and every H within 0.36 Å. A measured place of H is often rough, above all where it was found with X-rays, which hardly see H and put it too near the atom that it is bonded to."], "notes_on_the_results": {"notes": ["DFT reaches this structure both by itself and after a learned potential has taken the relaxation's first steps. No distortion of lower symmetry was looked for, except any that an order of spins or orbitals brings, so the crystal may be unstable against one.", "Its volume ends 6% smaller than in the measured structure from which it began. The calculation leaves out thermal and zero-point expansion.", "Through its 2 N and 2 I, Cu shares an edge with 1 Cu. That count leaves out C and S.", "The strongest bonds, judged by their lengths, form chains, and the shortest contact between those is H–H at 2.37 Å. Between atoms other than H it is C–C at 3.32 Å.", "The formation energy is relative to N₂ molecules, H₂ molecules, fcc Cu, graphite, orthorhombic S₈ and solid I₂.", "The CuS in the mixture lies 8 meV per atom below a measured form, which is in space group P6_3/mmc (COD 9009723).", "No moments survive from a start with parallel spins.", "The band gap is indirect, from the zone-boundary point k = (0.5, 0, 0) to the zone-boundary point k = (0, 0, 0.5). The least direct gap lies at a point near k = (0.21, 0.12, −0.38). Here k is in the reciprocal axes of the conventional cell."]}, "run_times": {"relaxation_and_ground_state": ["The learned potential PET-MAD, first guess at the structure, which DFT may not use (74 atoms): 72 s on 4 vCPUs (AMD EPYC).", "r²SCAN+rVV10 single point, 3 runs (74 atoms): from 10 s (8 k-points) to 20 s (12 k-points, spin-polarised) on 16 vCPUs (AMD EPYC), summing to 49 s.", "r²SCAN+rVV10 relaxation, 4 runs (74 atoms): from 13 s (12 k-points, 2 steps) to 50 s (12 k-points, 14 steps) on 16 vCPUs (AMD EPYC), summing to 2.3 min.", "r²SCAN+rVV10 single point with band energies, 2 runs (74 atoms, 12 k-points): 50 s (bands at 69 k-points) and 52 s (bands at 84 k-points) on 16 vCPUs (AMD EPYC).", "r²SCAN+rVV10+SOC single point with band energies (74 atoms, 8 k-points, bands at 14 k-points): 38 s on 16 vCPUs (AMD EPYC).", "Together these used 92 vCPU-minutes."]}}